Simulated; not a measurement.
{"formula": "MoN", "space_group": "P6_3/mmc", "property": "shifts of the vibrations at Γ with pressure", "method": {"name": "harmonic modes at Γ, from force constants by perturbation theory in r²SCAN, in cells with 2% less and more volume, with the shape and atoms relaxed", "program": "The DFT code, with our own scripts for the modes and their slopes", "known_error": "In our only test on a metal, Sb, the slope was nearly twice the measured one, while in 14 insulators without moments, half of 62 measured slopes, all under 10 cm⁻¹ per GPa, were met within 0.4."}, "notes": ["A Grüneisen parameter is −d ln ν/d ln V, and a slope is that times the frequency over the bulk modulus, both at zero pressure and 0 K.", "In our tests, two codes' Grüneisen parameters differed by up to 0.15 for lines above 170 cm⁻¹, and mostly by up to 0.4 for those from 90 to 150, and none under 90 was compared. For a line near 90 cm⁻¹ that pressure softens fast, they were −5.9 and −4.4.", "The k-points can move a metal's low modes far: in our tests a denser mesh raised one by half in one metal, and made a large imaginary one real in another."], "caution": "Some of these results are doubtful; see the notes after them.", "values": {"highest_mode_slope_cm-1_per_GPa": 3.2, "highest_mode_gruneisen_parameter": 1.95, "least_gruneisen_parameter_of_modes_from_50_cm-1": 1.64, "modes": [{"frequency_cm-1": 134, "symmetry": "E2g", "allowed_in": "Raman", "gruneisen_parameter": 1.9, "slope_cm-1_per_GPa": 0.7, "kinetic_energy_and_motion": "Mo 90%"}, {"frequency_cm-1": 151, "symmetry": "E1u", "allowed_in": "infrared", "gruneisen_parameter": 3.0, "slope_cm-1_per_GPa": 1.2, "kinetic_energy_and_motion": "Mo 96%"}, {"frequency_cm-1": 286, "symmetry": "A2u", "allowed_in": "infrared", "gruneisen_parameter": 2.92, "slope_cm-1_per_GPa": 2.3, "kinetic_energy_and_motion": "Mo 84%, N 16%"}, {"frequency_cm-1": 463, "symmetry": "E1u", "allowed_in": "infrared", "gruneisen_parameter": 1.95, "slope_cm-1_per_GPa": 2.4, "kinetic_energy_and_motion": "N 83%, Mo 17%; stretches Mo–N"}, {"frequency_cm-1": 488, "symmetry": "A2u", "allowed_in": "infrared", "gruneisen_parameter": 2.38, "slope_cm-1_per_GPa": 3.1, "kinetic_energy_and_motion": "N 72%, Mo 28%; stretches Mo–N"}, {"frequency_cm-1": 488, "symmetry": "E1g", "allowed_in": "Raman", "gruneisen_parameter": 1.81, "slope_cm-1_per_GPa": 2.4, "kinetic_energy_and_motion": "N 100%; stretches Mo–N"}, {"frequency_cm-1": 489, "symmetry": "B2u", "allowed_in": "neither Raman nor infrared", "gruneisen_parameter": 2.4, "slope_cm-1_per_GPa": 3.2, "kinetic_energy_and_motion": "N 100%; stretches Mo–N"}, {"frequency_cm-1": 536, "symmetry": "E2g", "allowed_in": "Raman", "gruneisen_parameter": 1.64, "slope_cm-1_per_GPa": 2.4, "kinetic_energy_and_motion": "N 90%; stretches Mo–N"}, {"frequency_cm-1": 600, "symmetry": "B1g", "allowed_in": "neither Raman nor infrared", "gruneisen_parameter": 2.14, "slope_cm-1_per_GPa": 3.5, "kinetic_energy_and_motion": "N 88%; stretches Mo–N"}, {"frequency_cm-1": 607, "symmetry": "A1g", "allowed_in": "Raman", "gruneisen_parameter": 1.95, "slope_cm-1_per_GPa": 3.2, "kinetic_energy_and_motion": "N 100%; stretches Mo–N"}], "other_modes_as_cm-1_and_gruneisen_parameter": [[114, 2.4], [218, 2.46], [232, 1.75], [458, 1.93]], "bulk_modulus_GPa": 370, "percent_change_of_axes_for_1_percent_of_volume": {"a": 0.37, "c": 0.26}}, "measured": ["Measured on MoN (P63mc): bulk modulus 345 GPa (powder, synchrotron X-ray diffraction in a diamond anvil cell).", "Measured on MoN (P63mc): bulk modulus 360 GPa (polycrystal, ultrasonic velocities).", "Measured on MoN (hexagonal delta, P63mc): bulk modulus 335 GPa (powder, synchrotron XRD in diamond-anvil cell)."], "structure": {"cell": {"a": 2.846, "c": 11.391}, "sites": [["Mo", "2a", 0, 0, 0], ["Mo", "2b", 0, 0, 0.25], ["N", "4f", "1/3", "2/3", 0.1301]], "relaxed_in": "r²SCAN", "starting_structure": "a calculated one from the Materials Project"}, "ground_state": {"method": "r²SCAN", "program": "dft", "energy_above_hull_meV_per_atom": 47, "magnetic_order": "none"}, "notes_on_the_results": {"notes": ["If it's really a metal, free electrons largely hide the infrared lines.", "A separate calculation of its harmonic spectrum, by frozen waves, found no imaginary mode at its own wavevectors.", "The remaining notes are on the crystal's structure and ground state.", "Another structure of this formula, a measured one (COD 1532798) in space group P6_3mc, lies 14 meV per atom below the crystal."]}, "run_times": {"this_property": ["r²SCAN relaxation in a fixed cell, 5 runs (8 atoms, 1,445 k-points): from 3 s to 6 s (both of those: 1 step) on 16 vCPUs, summing to 25 s.", "r²SCAN DFPT Γ-point phonons with their ground state, 3 runs (8 atoms, 1,445 k-points): 2.1 to 5.2 min each on 16 vCPUs (AMD EPYC), summing to 12 min.", "Together these used 3.4 vCPU-hours."]}}